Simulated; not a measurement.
{"formula": "Ba2NdSbO6", "space_group": "R-3", "property": "point defect", "of": {"defect": "K on Ba's site"}, "method": {"name": "DD-RSH-CAM supercell at one k-point, with the atoms held where r²SCAN left them after a search in PBEsol, and corrected for its size", "program": "VASP 6.6.1, with our DFT code for the band gap and the permittivities, and pydefect 0.10.1 for the correction", "known_error": "Four deep acceptors' levels were 0.4 to 1.2 eV deeper than measured."}, "notes": ["Charges from +1 to −1 were calculated, in a supercell of 60 atoms whose images lie 10.5 Å apart. There, at one mean-value k-point, away from Γ, VASP relaxed nine defect structures with PBEsol, and then, with r²SCAN, the best at each charge that the defect held. A relaxation stops, often at its first step in the second functional, once it is predicted to gain under 4 meV more in the first or 8 meV in the second, and that gain is counted. One that runs out of steps may have up to 50 meV left. The size correction (after Kumagai and Oba) uses a static permittivity of 21 to 26 by axis.", "This K has no valence electron left to give once the defect's charge is −1, so at +1 the further holes are on the host's atoms. Only the nearest neighbours are listed, so longer bonds may be left out.", "The remaining notes are on the crystal's structure and ground state.", "Nd is calculated as trivalent, with its 4f electrons held in the core, so their moment and levels are left out. Its PAW file is pslibrary's, regenerated with an added f projector that was set by agreement with VASP.", "The gap in r²SCAN is usually too narrow, but the 4f levels that are left out, above all Pr's and Tb's, can really lie inside a wide gap, and make the real one narrower still.", "The ground state's values with spin–orbit coupling are our DFT code's without it, plus the changes that VASP finds in r²SCAN, since our DFT code can't add it with our PAW files that hold 4f electrons in the core."], "caution": "Some of these results are doubtful; see the notes after them.", "structure": {"cell": {"a": 6.087, "c": 14.798}, "sites": [["Ba", "6c", 0, 0, 0.251], ["Nd", "3a", 0, 0, 0], ["Sb", "3b", 0, 0, 0.5], ["O", "18f", 0.0273, 0.4727, 0.2443]], "relaxed_in": "r²SCAN", "starting_structure": "a calculated one from the Materials Project"}, "values": {"host_band_gap_eV": 7.14, "stable_charges": [1, 0, -1], "transition_levels": [{"charges": "+1/0", "above_valence_band_eV": 1.52, "below_conduction_band_eV": 5.62}, {"charges": "0/-1", "above_valence_band_eV": 1.55, "below_conduction_band_eV": 5.59}]}, "ground_state": {"method": "r²SCAN", "program": "our DFT code", "energy_above_hull_meV_per_atom": 0, "magnetic_order_without_4f_moments": "none"}, "notes_on_the_results": {"notes": ["VASP then ran DD-RSH-CAM on three of the defect's structures and on the perfect cell, with the atoms held. Those are the states that were stable in r²SCAN or might become so, and the hybrid hasn't tested any other charge. The valence-band top is the perfect cell's highest level, moved by r²SCAN's step from its k-point to the true top, and the gap of 7.1 eV is DD-RSH-CAM's by our DFT code. These values leave out spin–orbit coupling, which hardly changes the ground state's gap. The 4f electrons of Nd are held in the core, so any band edge, level or trapping that they would bring is left out. DD-RSH-CAM's share of exact exchange falls from 100% at short range to 25% at long range, which is the inverse of the crystal's electronic permittivity, and is half way between at 0.3 Å.", "As the Fermi level rises through the gap, the defect's charge goes from +1 to 0, then −1. (+1/0) lies 1.52 eV above the valence-band top and 5.62 eV below the conduction-band bottom. (0/−1) lies 1.55 eV above the valence-band top and 5.59 eV below the conduction-band bottom.", "Counting from the valence-band top, the study from r²SCAN's energies, in HSE06's gap of 5.7 eV, has (+1/0) unsettled at 0.21 eV; (0/−1) at 0.80 eV. That puts (0/−1) 4.92 eV below HSE06's conduction-band bottom. That study's energy at a charge of 0 isn't plain r²SCAN's, whose self-interaction tends to spread a carrier. The trapped hole's energy is taken from its orbital, as calculated in the same structure without that carrier.", "At a charge of −1, it has 12 O at 2.92 to 3.30 Å, where Ba had 12 O at 2.80 to 3.30 Å. At a charge of 0, with one unpaired electron and 90% of the atoms' spin on two O, it has 12 O at 2.94 to 3.36 Å, where Ba had 12 O at 2.80 to 3.30 Å. At a charge of +1, it has 12 O at 2.71 to 3.45 Å, where Ba had 12 O at 2.80 to 3.30 Å, and lies 0.3 Å off the site, and 2 O atoms have moved 0.7 to 0.8 Å off their sites, and two O have formed a bond of 1.53 Å.", "At a charge of +1, DD-RSH-CAM leaves a force of 1.0 eV/Å, net of any in the perfect cell, on an atom, so that state might gain up to some tenths of an eV by relaxing. With self-interaction taken out, the study in r²SCAN traps a hole 0.80 eV from the valence-band top, at a charge of 0. Methods can differ by half an eV or more on such a carrier, even on one structure.", "The charge 0 is stable by only 0.02 eV, which is within this method's error, so it may not be stable at all. In the study in r²SCAN, the last hole at a charge of +1 is bound hardly more deeply, if at all, than one that traps itself in the perfect crystal, which gains 0.48 eV with its self-interaction avoided. So it may belong or pass to the host, and that charge may not be stable. In our tests on nine oxides of Zn, Cd or main-group metals, DD-RSH-CAM's gap was always wider than the measured one, by 0.7 eV on average. So this gap may be too wide, and levels may lie nearer one edge or both than is given."]}, "run_times": {"this_property": ["Our DFT code, r²SCAN DFPT permittivity and Born charges with their ground state (10 atoms, 4×4×4 k-mesh, 4×4×4 k-mesh for the field's response in a reduced basis, 8×8×8 k-mesh for the sum of the electric susceptibility): 58 s on 16 vCPUs (AMD EPYC).", "Our DFT code, RPA@r²SCAN dielectric matrix at one q-point with its ground state (10 atoms, 4 k-points, 660 empty bands, 150 eV screening cutoff): 9 s on 16 vCPUs (Intel Xeon).", "Our DFT code, DD-RSH-CAM single point (10 atoms, 3×3×3 k-mesh): 15 s on 16 vCPUs (Intel Xeon).", "Our DFT code, DD-RSH-CAM's screened stand-in single point with band energies (10 atoms, 3×3×3 k-mesh, bands at 1 k-point): 19 s on 16 vCPUs (Intel Xeon).", "Our DFT code, r²SCAN single point (10 atoms, 4×4×4 k-mesh): 4 s on 4 vCPUs (AMD EPYC).", "Our DFT code, HSE06 single point with band energies (10 atoms, 3×3×3 k-mesh, bands at 1 k-point): 17 s on 16 vCPUs (Intel Xeon).", "Our DFT code, r²SCAN single point with band energies (10 atoms, 5×5×5 k-mesh, bands at 4 k-points): 8 s on 4 vCPUs (Intel Xeon).", "Our DFT code, r²SCAN DFPT Γ-point phonons, permittivity and Born charges with their ground state (10 atoms, 4×4×4 k-mesh, 4×4×4 k-mesh for the field's response in a reduced basis, 8×8×8 k-mesh for the sum of the electric susceptibility): 2.8 min on 16 vCPUs (AMD EPYC).", "pydefect, finite-size charge corrections, 21 runs: 2 to 3 s each on 4 vCPUs (AMD EPYC), summing to 46 s.", "Its runs, timed or not, include those on the perfect crystal, and the semilocal search for the defect's structures."]}}